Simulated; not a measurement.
{"formula": "Sc2GaAl2", "space_group": "Amm2", "property": "plasma frequency and Fermi velocity", "method": {"name": "r²SCAN", "program": "The DFT code and BoltzTraP2 26.3.1", "known_error": "In our tests on 28 metals, its plasma frequencies missed the measured ones by 13% in the median and were mostly too high, most of all in the magnets Fe and FeSn, at 1.7 and 2.6 times the measured."}, "notes": ["BoltzTraP2 interpolated the bands from 360 irreducible k-points. The sums over the Fermi surface are at 300 K, without spin–orbit coupling. The plasma frequency is Drude's, unscreened. All electrons are taken to have one mean free path λ, which isn't calculated. Correlations that make electrons heavier are left out."], "values": {"plasma_frequency_eV": 3.5, "rms_fermi_velocity_1e5_m_per_s": 3.96, "resistivity_times_mean_free_path_1e-16_ohm_m2": 18.4, "lowest_plasma_frequency_eV": 2.8, "highest_plasma_frequency_eV": 4.23, "resistivity_times_mean_free_path_along_best_axis_1e-16_ohm_m2": 16.3, "resistivity_times_mean_free_path_along_worst_axis_1e-16_ohm_m2": 23.1}, "structure": {"cell": {"a": 3.148, "b": 4.28, "c": 13.643}, "sites": [["Sc", "2a", 0, 0, 0], ["Sc", "2a", 0, 0, 0.2294], ["Ga", "2b", 0.5, 0, 0.4165], ["Al", "2b", 0.5, 0, 0.6153], ["Al", "2b", 0.5, 0, 0.815]], "relaxed_in": "r²SCAN", "starting_structure": "a calculated one from the Alexandria database"}, "ground_state": {"method": "r²SCAN", "program": "dft", "energy_above_hull_meV_per_atom": 38, "magnetic_order": "none"}, "notes_on_the_results": {"notes": ["The plasma frequency is 4.23 eV along a, 3.32 along b and 2.80 along c, with a root mean square of 3.50. On their own k-mesh, these sums have 0.55 states per eV and atom at the Fermi level.", "The resistivity times λ is 16.3 × 10⁻¹⁶ Ω m² along a, 17.1 along b and 23.1 along c, with a harmonic mean of 18.4."]}, "run_times": {"this_property": ["r²SCAN single point with band energies, 3 runs (5 atoms, 486 k-points): from 15 s (bands at 149 k-points) to 26 s (bands at 320 k-points) on 4 vCPUs (AMD EPYC), summing to 58 s.", "BoltzTraP2, band interpolation and Boltzmann transport, 2 runs (5 atoms, 5 bands): 5 s (149 irreducible k-points) and 7 s (360 irreducible k-points) on 4 vCPUs (Intel Xeon).", "Together these used 4.7 vCPU-minutes."]}}